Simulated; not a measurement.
{"title": "Hydrogen transfer between ligands, on α-cristobalite SiO₂(101) with 4.9 single silanols per nm²: first V(NEtMe)₄ binds at O–H and loses NEtMe as HNEtMe; and in this step one grafted NEtMe takes a hydrogen from another and leaves as HNEtMe", "sort": "hydrogen transfer between ligands", "process": "Steps of this sort occur in a precursor's thermal decomposition, as in chemical vapour deposition. These molecules and this surface are one of many combinations that were calculated for comparison, and need not be a working process.", "equation": "O–V(NEtMe)₃* → O–V(NEtMe)(NMeCHMe)* + HNEtMe", "notation": "A star marks what is bound to the surface. The atoms before a grafted atom count the surface's hydrogens that its ligands have taken, and it may be bonded to more. NEtMe is ethylmethylamido.", "surface": "α-cristobalite SiO₂(101) with 4.9 single silanols per nm², carrying the product of O–H* + V(NEtMe)₄ → O–V(NEtMe)₃* + HNEtMe. Its V atom is bonded to one O of the face's own", "molecules": ["V(NEtMe)₄, tetrakis(ethylmethylamido)vanadium", "HNEtMe, ethylmethylamine"], "series": [{"series": "on α-cristobalite SiO₂(101) with 4.9 single silanols per nm²: first M(NEtMe)₄ binds at O–H and loses NEtMe as HNEtMe; and in this step one grafted NEtMe takes a hydrogen from another and leaves as HNEtMe", "what_changes": "the central atom M", "here": "V"}, {"series": "on α-cristobalite SiO₂(101) with 4.9 single silanols per nm²: first VL₄ binds at O–H and loses L as HL; and in this step one grafted L takes a hydrogen from another and leaves as HL", "what_changes": "the ligand L", "here": "NEtMe"}], "method": {"slab": "The slab was cut from the bulk crystal, with two sheets of tetrahedra. Its lowest layers are held at the bulk's places, and their cut bonds are capped with H. Its top was annealed with the learned potential PET-MAD-S 1.6, and r²SCAN+rVV10 then chose among several forms. The cell has r²SCAN+rVV10's own lattice constants. For this record DFT relaxed all but the 40 held atoms of the slab's 148 (VSi₃₂C₉H₃₉N₃O₆₄), in a periodic cell of 12.86 by 12.86 Å at 99° (1.63 nm²) that is 27.5 Å high.", "dft": "Plane-wave PAW DFT in our DFT code, with a cutoff of 540 eV (around which the plane waves fade out), the Γ point alone, Gaussian smearing of 0.01 eV and a dipole correction. Each gas is one molecule in a box, at the same cutoff. Structures were converged on r²SCAN+rVV10's own forces, to 0.03 eV/Å unless a doubt says otherwise, by our optimiser, in which a learned potential only chooses the next point. Each energy is then a single point with a search for lower electronic states, magnetic ones included. The values in HSE06-D3(BJ), rev-vdW-DF2, RPBE and ωB97M-V are such single points on r²SCAN+rVV10's structures, and not those methods' own minima or saddles. RPBE has no dispersion term, so can put a state that dispersion binds, as it does a large adsorbed molecule, far too high.", "search": "Paths were searched with the potential PET-MAD (PET-MAD-S 1.6, learned from r²SCAN without spin), with D3(BJ) added. From 6 choices of reacting atoms it relaxed 224 poses with the bonds half made, tried to climb from 32 of them to saddles, and drove the bonds from 20 other starts, and found 52 paths, repeats included. A second learned potential made 185 further searches for saddles. The path that is given began as the second potential's proposal. 6 of the lowest paths were then tried in DFT. The record gives one that runs downhill from the gas if there is one, and otherwise the lowest, preferring those without side reactions. Each saddle has a negative curvature in DFT, and was followed down on both sides. A lower path, or another reaction altogether, may exist.", "clusters": "A value “on a cluster” is the slab's in ωB97M-V, plus the named method's less ωB97M-V's on C5H21N3O2SiV, which is cut from each structure around the reacting atoms, with H on its 7 cut bonds. A gas is its own cluster. Those runs are our DFT code's, all-electron and scalar-relativistic, with the functionals in x2c-TZVPPall with added diffuse functions, and with no counterpoise correction. CCSD(T) is on restricted Hartree–Fock orbitals, with a frozen core and frozen natural orbitals, in x2c-TZVPPall, and MP2 adds the step to x2c-QZVPPall with diffuse functions, without extrapolating. Whatever the cluster leaves out, such as most of a molecule's binding by dispersion, stays the hybrid's. As a test of the cut, the change from r²SCAN+rVV10 to ωB97M-V in the barrier differs by 0.01 eV between cluster and slab, or 1% of that value.", "zero_point_terms": "They are harmonic, from the vibrations of 19 atoms at and around the reacting bonds, with all the others held. Each is for r²SCAN+rVV10's own states, and needn't suit a method whose value is between others. None is given for a value whose free molecule isn't wholly among those atoms."}, "known_errors": ["This sort of step hasn't been checked against measurements. Where 17 of our saddles' energies from the gas were set against experiments, mostly for small molecules on silicon and metals, r²SCAN+rVV10 was off by 0.38 eV on average (70% of their mean size), and too low in 16. On the same structures the error was 0.30 eV (55%) in rev-vdW-DF2, 0.28 eV (51%) in RPBE.", "In 97 random steps of this kind, searched with one potential, a second search with twice the tries found a path more than 0.1 eV lower, or one with no barrier, in 16, where barriers averaged 0.9 eV. Three slower ones hadn't ended, and neither search can find a mechanism that wasn't among its routes.", "On our structures, mostly of non-metals, VASP's single points repeated 133 of r²SCAN+rVV10's barriers to 0.008 eV on average (1% of their mean size), and 159 reaction energies to 0.012 eV (1%). A finer k-mesh moved such values by under 0.01 eV on average (under 1%), and by 0.17 eV at most.", "Energies are electronic ones, extrapolated to no smearing, with no zero-point, thermal or entropy terms and no spin–orbit coupling. They hold for this slab and coverage, and the slab's size wasn't varied for this case."], "reacting_bonds": {"site_and_mechanism": "from a CH₂ bonded to one C and one N", "bonds_to_form": ["H121–N139", "V112–C114"], "bonds_to_break": ["C114–H121"], "bonds_free_to_break_or_stay": ["V112–N139"]}, "outcome": "One saddle was found on the path. The path's largest rise is from the surface before the step to the products apart.", "values": [{"quantity": "barrier", "definition": "The energy of the saddle less that of the surface before the step.", "eV": {"r²SCAN+rVV10": 1.69, "CCSD(T) on a cluster": 1.78, "HSE06-D3(BJ)": 1.73, "rev-vdW-DF2": 1.66, "RPBE": 1.98, "ωB97M-V": 1.8}, "agreement": "The slab's 4 methods with dispersion span 0.14 eV, or 8% of r²SCAN+rVV10's value.", "zero_point_term_to_add_eV": {"r²SCAN+rVV10": -0.14}}, {"quantity": "reverse barrier", "definition": "The energy of the saddle less that of the path's end.", "eV": {"r²SCAN+rVV10": 0.86, "CCSD(T) on a cluster": 1.1, "HSE06-D3(BJ)": 0.97, "rev-vdW-DF2": 0.79, "RPBE": 0.85, "ωB97M-V": 1.18}, "agreement": "The slab's 4 methods with dispersion span 0.39 eV, or 45% of r²SCAN+rVV10's value.", "zero_point_term_to_add_eV": {"r²SCAN+rVV10": -0.16}}, {"quantity": "largest rise", "definition": "Each method's own largest rise from one state to a later one, between the reactants and the products, among the states that it calculated. In r²SCAN+rVV10 it's from the surface before the step to the products apart.", "eV": {"r²SCAN+rVV10": 1.76, "CCSD(T) on a cluster": 1.78, "HSE06-D3(BJ)": 1.73, "rev-vdW-DF2": 1.75, "RPBE": 1.98, "ωB97M-V": 1.8}, "agreement": "The slab's 4 methods with dispersion span 0.07 eV, or 4% of r²SCAN+rVV10's value."}, {"quantity": "reaction energy", "definition": "The energy of the products apart less that of the surface before the step. It's negative where the step releases energy. The surface after was relaxed from this path's end, and may not be in its lowest form.", "eV": {"r²SCAN+rVV10": 1.76, "CCSD(T) on a cluster": 1.69, "HSE06-D3(BJ)": 1.65, "rev-vdW-DF2": 1.75, "RPBE": 0.98, "ωB97M-V": 1.54}, "agreement": "The slab's 4 methods with dispersion agree on the sign, and span 0.22 eV, or 12% of r²SCAN+rVV10's value. RPBE, without dispersion, has the same sign as r²SCAN+rVV10."}, {"quantity": "reaction energy to the lowest product found", "definition": "The same equation's energy, to the lowest product of a separate search over sites and conformers, which a learned potential proposed and DFT relaxed. No path to that product was calculated. This case's series take this value. Its route or site, before it relaxed: from a CH₂ bonded to one C and one N. In it V112 is bonded to O98, N127, N115, C114 and O104; C114 is bonded to H120, N115, C113 and V112.", "eV": {"r²SCAN+rVV10": 1.65, "HSE06-D3(BJ)": 1.53, "rev-vdW-DF2": 1.64, "RPBE": 0.93, "ωB97M-V": 1.44}, "agreement": "The slab's 4 methods with dispersion agree on the sign, and span 0.21 eV, or 13% of r²SCAN+rVV10's value. RPBE, without dispersion, has the same sign as r²SCAN+rVV10."}, {"quantity": "reaction energy before anything leaves", "definition": "The energy of the path's end less that of the surface before the step.", "eV": {"r²SCAN+rVV10": 0.83, "CCSD(T) on a cluster": 0.68, "HSE06-D3(BJ)": 0.76, "rev-vdW-DF2": 0.87, "RPBE": 1.12, "ωB97M-V": 0.62}, "agreement": "The slab's 4 methods with dispersion agree on the sign, and span 0.25 eV, or 30% of r²SCAN+rVV10's value. RPBE, without dispersion, has the same sign as r²SCAN+rVV10.", "zero_point_term_to_add_eV": {"r²SCAN+rVV10": 0.03}}, {"quantity": "desorption energy of what leaves", "definition": "The energy of the products apart less that of the path's end. It includes the surface's relaxation afterwards, and no barrier to it was searched for.", "eV": {"r²SCAN+rVV10": 0.93, "CCSD(T) on a cluster": 1.01, "HSE06-D3(BJ)": 0.89, "rev-vdW-DF2": 0.88, "RPBE": -0.15, "ωB97M-V": 0.93}, "agreement": "The slab's 4 methods with dispersion agree on the sign, and span 0.05 eV, or 5% of r²SCAN+rVV10's value. RPBE, without dispersion, has the opposite sign to r²SCAN+rVV10."}], "rate_constants": {"about": "log₁₀ of rates in s⁻¹ over one saddle at one site, by harmonic transition-state theory. Each takes its method's energies, and r²SCAN+rVV10's quantum vibrations of the atoms that the zero-point terms cover, with those under 50 cm⁻¹ raised to that. The spread is that of the methods with dispersion. It isn't the whole error, since tunnelling, other paths, anharmonic motion and the other atoms' entropy are left out. None is given where a barrier is too low for the theory, or from a molecule that the method binds by under 3kT. They haven't been checked against measurements, and aren't rates of growth or etching.", "tables": [{"of": "From the surface before the step over the saddle.", "rates": [{"celsius": 100, "log10_per_second": {"r²SCAN+rVV10": -8.6, "CCSD(T) on a cluster": -9.8, "HSE06-D3(BJ)": -9.1, "rev-vdW-DF2": -8.1, "RPBE": -12.4, "ωB97M-V": -10.0}, "spread_in_decades": 1.9}, {"celsius": 200, "log10_per_second": {"r²SCAN+rVV10": -4.1, "CCSD(T) on a cluster": -5.0, "HSE06-D3(BJ)": -4.5, "rev-vdW-DF2": -3.8, "RPBE": -7.1, "ωB97M-V": -5.3}, "spread_in_decades": 1.5}, {"celsius": 300, "log10_per_second": {"r²SCAN+rVV10": -1.2, "CCSD(T) on a cluster": -2.0, "HSE06-D3(BJ)": -1.5, "rev-vdW-DF2": -0.9, "RPBE": -3.7, "ωB97M-V": -2.1}, "spread_in_decades": 1.2}, {"celsius": 400, "log10_per_second": {"r²SCAN+rVV10": 0.9, "CCSD(T) on a cluster": 0.2, "HSE06-D3(BJ)": 0.6, "rev-vdW-DF2": 1.1, "RPBE": -1.3, "ωB97M-V": 0.1}, "spread_in_decades": 1.0}]}, {"of": "Backwards from the path's end over the saddle. The molecule can desorb instead, so this doesn't rank gases by how readily they react.", "rates": [{"celsius": 100, "log10_per_second": {"r²SCAN+rVV10": 3.3, "CCSD(T) on a cluster": 0.1, "HSE06-D3(BJ)": 1.9, "rev-vdW-DF2": 4.3, "RPBE": null, "ωB97M-V": -1.0}, "spread_in_decades": 5.3}, {"celsius": 200, "log10_per_second": {"r²SCAN+rVV10": 5.4, "CCSD(T) on a cluster": 2.8, "HSE06-D3(BJ)": 4.2, "rev-vdW-DF2": 6.1, "RPBE": null, "ωB97M-V": 1.9}, "spread_in_decades": 4.2}, {"celsius": 300, "log10_per_second": {"r²SCAN+rVV10": 6.7, "CCSD(T) on a cluster": 4.6, "HSE06-D3(BJ)": 5.8, "rev-vdW-DF2": 7.3, "RPBE": null, "ωB97M-V": 3.9}, "spread_in_decades": 3.4}, {"celsius": 400, "log10_per_second": {"r²SCAN+rVV10": 7.7, "CCSD(T) on a cluster": 5.9, "HSE06-D3(BJ)": 6.9, "rev-vdW-DF2": 8.2, "RPBE": null, "ωB97M-V": 5.3}, "spread_in_decades": 2.9}]}]}, "states": {"about": "All of these are r²SCAN+rVV10's, unless a key names another method. An atom's number is its place in the cell, and a bonded neighbour is any atom within about 1.3 times the sum of the covalent radii, which at a saddle can be a mere contact. Energies count from the surface before the step, with any arriving gas far away. An imaginary wavenumber is from DFT's curvature along a direction that the optimiser's model gave, so its size is a lower limit. Stiff vibrations are the harmonic ones above 1300 cm⁻¹, of the atoms around the reacting bonds alone. Atoms' moments are Hirshfeld's. A slab's gap and edges are those of the whole thin slab at its k-points, surface states and underside included, so they aren't the material's own. Where a molecule has no bound empty level, its LUMO is a state of its box. The dipole is the whole cell's, and is positive where its positive end is on top.", "in_order": [{"state": "the surface before the step", "is": "a minimum", "energy_eV": 0.0, "lengths_Å": {"H121–N139": 3.22, "V112–C114": 3.01, "C114–H121": 1.09, "V112–N139": 1.83}, "bonded_neighbours_Å": {"V112": "O98 1.83, N139 1.83, N127 1.84, N115 1.91", "C114": "H121 1.09, H120 1.10, N115 1.46, C113 1.52", "H121": "C114 1.09", "N139": "C140 1.45, C138 1.46, V112 1.83"}, "bader_charges_e": {"V112": 1.95, "C114": 0.4, "H121": -0.01, "N139": -1.15}, "moments_muB": {"cell": 1.0, "V112": 1.03}, "gap_eV": {"r²SCAN+rVV10": 2.1, "HSE06-D3(BJ)": 3.92}, "band_edges_from_the_vacuum_eV": {"r²SCAN+rVV10": {"highest_filled": -4.32, "lowest_empty": -2.22}, "HSE06-D3(BJ)": {"highest_filled": -5.7, "lowest_empty": -1.77}}, "dipole_e_Å": 0.54}, {"state": "the path's start", "is": "a minimum", "energy_eV": 0.01, "lengths_Å": {"H121–N139": 3.15, "V112–C114": 2.99, "C114–H121": 1.09, "V112–N139": 1.84}}, {"state": "the saddle", "is": "a saddle", "energy_eV": 1.69, "lengths_Å": {"H121–N139": 1.32, "V112–C114": 2.22, "C114–H121": 1.49, "V112–N139": 2.02}, "angles_deg": {"C114–H121–N139": 151, "V112–N139–H121": 63, "H121–C114–V112": 56, "N139–V112–C114": 80}, "imaginary_wavenumber_per_cm": 1507, "bonded_neighbours_Å": {"V112": "O98 1.84, N127 1.84, N115 1.87, N139 2.02, H121 1.85, C114 2.22", "C114": "H120 1.10, N115 1.44, C113 1.51, V112 2.22", "H121": "N139 1.32, V112 1.85", "N139": "H121 1.32, C140 1.45, C138 1.46, V112 2.02"}, "bader_charges_e": {"V112": 1.91, "C114": 0.09, "H121": 0.32, "N139": -1.19}, "moments_muB": {"cell": 1.0, "V112": 1.0}, "gap_eV": {"r²SCAN+rVV10": 1.5, "HSE06-D3(BJ)": 2.97}, "dipole_e_Å": 0.52}, {"state": "the path's end", "is": "a minimum", "energy_eV": 0.83, "lengths_Å": {"H121–N139": 1.01, "V112–C114": 2.08, "C114–H121": 2.6, "V112–N139": 2.18}, "bonded_neighbours_Å": {"V112": "N127 1.86, N115 1.90, N139 2.18, O98 1.87, C114 2.08", "C114": "H120 1.10, N115 1.41, C113 1.51, V112 2.08", "H121": "N139 1.01", "N139": "H121 1.01, C140 1.47, C138 1.49, V112 2.18"}, "bader_charges_e": {"V112": 1.83, "C114": 0.16, "H121": 0.37, "N139": -1.06}, "moments_muB": {"cell": 1.0, "V112": 1.05}, "gap_eV": {"r²SCAN+rVV10": 1.74, "HSE06-D3(BJ)": 3.55}, "dipole_e_Å": 0.68}, {"state": "the surface after the step", "is": "a minimum", "lengths_Å": {"V112–C114": 2.04}, "stiff_vibrations_per_cm": [1372, 1390, 1478, 1487, 2987, 3008, 3052, 3098], "bonded_neighbours_Å": {"V112": "O98 1.85, O104 2.19, N127 1.86, N115 1.92, C114 2.04", "C114": "H120 1.10, N115 1.41, C113 1.51, V112 2.04"}, "bader_charges_e": {"V112": 1.83, "C114": 0.16}, "moments_muB": {"cell": 1.0, "V112": 1.06}, "gap_eV": {"r²SCAN+rVV10": 1.78, "HSE06-D3(BJ)": 3.64}, "band_edges_from_the_vacuum_eV": {"r²SCAN+rVV10": {"highest_filled": -4.09, "lowest_empty": -2.31}, "HSE06-D3(BJ)": {"highest_filled": -5.29, "lowest_empty": -1.65}}, "dipole_e_Å": 0.3, "other_bonds_since_the_reactants": "O104–V112 formed"}, {"state": "the leaving gas", "is": "a molecule of C₃H₉N", "lengths_Å": {"H121–N139": 1.01}, "bonded_neighbours_Å": {"H121": "N139 1.01", "N139": "H121 1.01, C140 1.45, C138 1.45"}, "bader_charges_e": {"H121": 0.33, "N139": -1.03}, "homo_lumo_gap_eV": {"r²SCAN+rVV10": 5.15, "HSE06-D3(BJ)": 5.6}}]}, "structures": {"about": "Positions in Å of the reacting groups and the atoms that hold them, with the vacuum along +z. The slab is periodic in its plane, so two bonded atoms may be printed a cell apart. The minima and saddles are r²SCAN+rVV10's.", "the path's start": "O98 1.25 11.27 13.86; V112 1.14 11.42 15.69; C113 0.89 13.64 18.59; C114 0.83 14.03 17.12; N115 1.62 13.18 16.23; H120 1.17 15.07 16.99; H121 -0.21 14.02 16.79; N127 2.19 10.22 16.61; C137 -1.11 8.63 15.50; C138 -0.93 9.59 16.68; N139 -0.53 10.93 16.26; C140 -1.64 11.77 15.86; H141 -1.41 7.64 15.85; H142 -1.88 8.99 14.82; H143 -0.18 8.53 14.94; H144 -0.16 9.19 17.34; H145 -1.86 9.66 17.25; H146 -1.28 12.67 15.36; H147 -2.31 11.25 15.16; H148 -2.24 12.08 16.73", "the saddle": "O98 1.24 11.18 13.93; V112 1.50 11.63 15.70; C113 2.47 13.25 18.44; C114 1.58 13.24 17.21; N115 2.24 13.33 15.93; H120 0.79 14.00 17.30; H121 0.55 12.18 17.19; N127 2.40 10.28 16.58; C137 -1.18 9.22 15.70; C138 -0.82 10.11 16.89; N139 -0.33 11.43 16.53; C140 -1.32 12.31 15.94; H141 -1.48 8.23 16.05; H142 -2.01 9.64 15.13; H143 -0.33 9.11 15.03; H144 -0.07 9.62 17.50; H145 -1.71 10.24 17.53; H146 -0.90 13.32 15.85; H147 -1.64 11.99 14.94; H148 -2.21 12.38 16.58", "the path's end": "O98 1.10 11.15 13.97; V112 1.50 11.58 15.74; C113 1.66 13.38 18.36; C114 1.24 13.29 16.91; N115 2.22 13.33 15.89; H120 0.35 13.89 16.69; H121 -0.48 11.40 17.39; N127 2.36 10.30 16.77; C137 -0.71 8.79 15.29; C138 -0.79 9.56 16.59; N139 -0.48 11.02 16.45; C140 -1.53 11.73 15.70; H141 -0.92 7.74 15.49; H142 -1.43 9.14 14.56; H143 0.28 8.85 14.85; H144 -0.09 9.16 17.31; H145 -1.80 9.47 17.01; H146 -1.37 12.80 15.78; H147 -1.47 11.45 14.65; H148 -2.53 11.48 16.07"}, "run_times": ["search for the lowest product with the learned potential PET-MAD and D3(BJ), 2 runs (148 to 161 atoms): 671 to 1,168 s each on 16 vCPUs (AMD EPYC, Intel Xeon).", "first guesses at the step's saddles with the learned potential PET-MAD and D3(BJ), 2 runs (148 to 161 atoms): 520 to 1,301 s each on 16 vCPUs (AMD EPYC, Intel Xeon).", "relaxations with a learned potential, and not DFT, 2 runs (135 to 148 atoms): 24 to 75 s each on one shared H100.", "checks of the proposed structures with the learned potential PET-MAD and D3(BJ), 3 runs (148 to 161 atoms): 119 to 494 s each on 8 vCPUs (AMD EPYC, Intel Xeon).", "r²SCAN+rVV10 relaxation in our DFT code, with the learned potential PET-MAD choosing the steps, 12 runs (112 to 148 atoms): 40 to 820 s each on 16 vCPUs (AMD EPYC, Intel Xeon).", "r²SCAN+rVV10 single point in our DFT code, with a search for lower electronic states, 15 runs (112 to 148 atoms): 43 to 430 s each on 16 vCPUs (AMD EPYC, AMD EPYC 9755, Intel Xeon, Intel Xeon 6975P-C).", "r²SCAN+rVV10 relaxation of a molecule in our DFT code, with the learned potential PET-MAD choosing the steps (49 atoms): 695 s on 16 vCPUs (Intel Xeon).", "r²SCAN+rVV10 single point of a molecule in our DFT code, with a search for lower electronic states (49 atoms): 124 s on 16 vCPUs (Intel Xeon).", "search for the step's paths with the learned potential PET-MAD and D3(BJ) (148 atoms): 3,191 s on 16 vCPUs (AMD EPYC).", "searches for saddles and their ends with a learned potential, and not DFT, 3 runs (148 atoms): 33 to 111 s each on one shared H100.", "turning groups about their bonds, with no energies: 3 s on 4 vCPUs (AMD EPYC).", "r²SCAN+rVV10 search for saddles and their ends in our DFT code, with the learned potential PET-MAD choosing the steps (148 atoms): 4,619 s on 16 vCPUs (Intel Xeon).", "r²SCAN+rVV10 relaxation of a molecule in our DFT code, with the learned potential PET-MAD choosing the steps, 2 runs (13 atoms): 26 to 38 s each on 8 vCPUs (AMD EPYC, Intel Xeon).", "r²SCAN+rVV10 single point of a molecule in our DFT code, with a search for lower electronic states, 2 runs (13 atoms): 32 to 34 s each on 8 vCPUs (AMD EPYC, AMD EPYC 9755).", "rev-vdW-DF2 single point in our DFT code, with a search for lower electronic states, 2 runs (135 to 148 atoms): 113 to 223 s each on 16 vCPUs (AMD EPYC, Intel Xeon).", "RPBE single point in our DFT code, with a search for lower electronic states, 2 runs (135 to 148 atoms): 67 to 109 s each on 16 vCPUs (AMD EPYC, Intel Xeon).", "HSE06-D3(BJ) single point in our DFT code, with a search for lower electronic states, 2 runs (135 to 148 atoms): 18 s each on one H100.", "ωB97M-V single point in our DFT code, with a search for lower electronic states, 2 runs (135 to 148 atoms): 47 to 49 s each on one H100.", "rev-vdW-DF2 single point of a molecule in our DFT code, with a search for lower electronic states (13 atoms): 35 s on 8 vCPUs (Intel Xeon).", "RPBE single point of a molecule in our DFT code, with a search for lower electronic states (13 atoms): 21 s on 8 vCPUs (Intel Xeon).", "HSE06-D3(BJ) single point of a molecule in our DFT code, with a search for lower electronic states (13 atoms): 49 s on 8 vCPUs (Intel Xeon).", "ωB97M-V single point of a molecule in our DFT code, with a search for lower electronic states (13 atoms): 121 s on 8 vCPUs (Intel Xeon).", "rev-vdW-DF2 single points on 3 structures in our DFT code, with a search for lower electronic states (148 atoms): 290 s on 16 vCPUs (Intel Xeon).", "RPBE single points on 3 structures in our DFT code, with a search for lower electronic states (148 atoms): 159 s on 16 vCPUs (AMD EPYC).", "HSE06-D3(BJ) single points on 3 structures in our DFT code, with a search for lower electronic states (148 atoms): 48 s on one H100.", "ωB97M-V single points on 3 structures in our DFT code, with a search for lower electronic states (148 atoms): 167 s on one H100.", "r²SCAN+rVV10 force constants by finite differences in our DFT code, 4 runs (135 to 148 atoms): 1,014 to 4,780 s each on 16 vCPUs (AMD EPYC, Intel Xeon).", "r²SCAN+rVV10 force constants by finite differences in our DFT code (13 atoms): 338 s on 8 vCPUs (Intel Xeon).", "single points of a molecule or a capped cluster in HSE06-D3(BJ), ωB97M-V, r²SCAN+rVV10, in a triple-zeta basis, in our DFT code, 5 runs (13 to 33 atoms): 21 to 438 s each on 8 vCPUs (AMD EPYC, Intel Xeon).", "CCSD(T) of a molecule or a capped cluster in a triple-zeta basis, with MP2 in a quadruple-zeta one, in our DFT code, 3 runs (33 atoms): 2,555 to 6,370 s each on 32 vCPUs (AMD EPYC, Intel Xeon).", "CCSD(T) of a molecule or a capped cluster in a triple-zeta basis, with MP2 in a quadruple-zeta one, in our DFT code (20 atoms): 592 s on 16 vCPUs (AMD EPYC).", "CCSD(T) of a molecule or a capped cluster in a triple-zeta basis, with MP2 in a quadruple-zeta one, in our DFT code (13 atoms): 31 s on 8 vCPUs (AMD EPYC)."]}